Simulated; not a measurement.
{"material": "amorphous In₆₀Ge₂₆Sn₁₄ oxide", "nominal_atomic_percent": {"Ge": 9.63, "In": 22.22, "O": 62.96, "Sn": 5.19}, "how_its_cells_were_made": "The learned potential PET-MAD-S 1.6 cooled 6 melts of about 99 atoms (starting temperature 3300 to 3800 K) at 73 to 83 K/ps, with its pressure corrected to DFT's, to 45% of their starting temperature, and then to 300 K in a few ps. VASP, in r²SCAN+rVV10 without spin, then relaxed each glass's atoms and volume at 0 K. Springs kept the hot anions from pairing. So fast a quench leaves more disorder than a real glass has, and the composition may really crystallise or unmix.", "cell": "Number 1 of 6. One cell's values scatter about the glass's.", "atoms_in_the_cell": {"Ge": 10, "In": 22, "O": 63, "Sn": 5}, "structure": {"method": "A learned potential's quench, last relaxed in r²SCAN+rVV10 by our DFT code.", "cubic_cell_side_angstrom": 10.892, "positions_angstrom": {"Ge": [[6.37, 0.42, 6.46], [9.04, 1.66, 4.98], [1.02, 7.67, 7.47], [1.89, 2.67, 10.53], [3.73, 4.8, 9.37], [4.57, 3.6, 6.8], [7.61, 6.06, 3.34], [4.95, 10.14, 0.85], [10.06, 5.72, 1.19], [7.98, 5.67, 9.57]], "In": [[4.53, 7.32, 3.12], [6.1, 3.26, 4.34], [10.07, 0.07, 2.77], [2.65, 5.57, 5.27], [10.42, 4.33, 4.06], [5.79, 4.61, 0.9], [9.63, 8.65, 9.75], [2.28, 1.77, 6.33], [1.48, 7.08, 10.33], [3.93, 0.15, 8.61], [8.79, 9.35, 6.26], [9.23, 2.86, 0.36], [1.66, 2.05, 2.98], [5.2, 7.74, 9.92], [10.57, 0.81, 8.89], [9.32, 6.19, 6.53], [0.57, 8.09, 2.64], [1.81, 10.33, 0.35], [7.51, 0.09, 9.59], [0.61, 4.16, 7.62], [5.79, 7.81, 6.27], [7.62, 8.59, 1.74]], "O": [[8.61, 5.39, 4.57], [1.73, 4.04, 3.67], [1.94, 8.39, 1.07], [4.27, 3.87, 5.08], [9.26, 3.17, 5.84], [7.72, 9.17, 10.62], [4.56, 3.73, 10.41], [8.62, 1.89, 9.22], [7.71, 1.98, 3.8], [2.17, 3.9, 9.28], [0.16, 2.47, 10.28], [0.03, 6.14, 2.77], [6.71, 9.75, 5.84], [4.42, 5.06, 7.78], [5.96, 0.41, 8.17], [9.51, 9.02, 2.51], [5.27, 1.13, 5.33], [5.18, 2.07, 2.77], [7.18, 3.08, 0.84], [4.61, 6.6, 5.12], [0.9, 9.51, 4.09], [2.33, 7.73, 6.29], [9.2, 4.94, 10.62], [10.45, 8.05, 6.58], [0.91, 0.59, 1.81], [9.39, 10.82, 4.86], [10.53, 2.04, 3.9], [0.49, 1.94, 7.39], [10.72, 10.37, 10.43], [6.23, 10.45, 2.51], [8.76, 0.92, 1.29], [3.96, 9.72, 10.25], [2.64, 10.6, 6.93], [2.35, 3.88, 6.52], [8.41, 6.47, 1.82], [5.19, 8.52, 8.07], [1.04, 5.32, 0.53], [0.3, 5.39, 5.74], [6.67, 7.57, 3.41], [3.97, 2.12, 7.58], [10.38, 7.32, 0.3], [5.98, 0.54, 0.14], [5.35, 8.41, 1.13], [2.7, 0.91, 4.42], [8.65, 7.03, 8.7], [3.63, 10.77, 1.83], [1.07, 8.67, 8.91], [7.93, 1.25, 6.57], [6.44, 4.81, 2.97], [3.5, 6.45, 9.95], [2.4, 3.1, 1.26], [4.15, 5.65, 1.79], [1.04, 6.15, 8.34], [9.93, 4.03, 1.98], [7.09, 4.38, 8.82], [6.36, 3.4, 6.49], [2.47, 1.07, 9.97], [9.5, 4.58, 7.92], [6.58, 6.24, 10.58], [9.05, 10.14, 8.24], [2.45, 6.76, 3.44], [7.83, 7.49, 6.08], [4.15, 9.31, 4.3]], "Sn": [[8.09, 3.14, 7.6], [2.42, 9.48, 5.28], [6.91, 1.42, 1.87], [2.23, 5.16, 2.09], [4.56, 0.31, 3.62]]}}, "density": {"method": "The volume that VASP's r²SCAN+rVV10 gave after the learned potential's quench.", "known_error": "It was 4% from the measured density (root mean square) in 45 oxide glasses and dense films.", "g_per_cm3": 6.24}, "thermal_conductivity": {"method": "Calculated by the harmonic theory of Allen and Feldman, in r²SCAN+rVV10 without spin, by our plane-wave PAW DFT code. That relaxed the cell's atoms again at its volume, to 0.003 eV/Å, and found its force constants by perturbation theory, at 500 eV and Γ. They were interpolated to 4×4×4 wavevectors, with the long-ranged forces of the Born charges. A mode's diffusivity sums its couplings to the others by the heat flux, and we gave that sum's delta function a Gaussian's standard deviation of 1 meV, which is four spacings of the lower half of the modes. The modes have Bose–Einstein statistics, and the structure is frozen at every temperature. Anharmonicity, the long free paths of sound waves, any electrons' heat and a film's interfaces are left out.", "known_error": "It usually reads low, and it failed its check on films. For about 55 bulk oxide glasses at room temperature, it gave a median 0.8 of the measured value, and 0.65 to 1.1 for eight in ten. About a quarter of those were measured as diffusivities, which we multiplied by our own heat capacities. For 19 oxide and nitride films the median was 0.8 too, but that range was 0.5 to 1.6, and it predicted the changes between one laboratory's films no better than assuming none. In–Zn and In–Ga–Zn oxides read 0.45 to 0.75, and no oxide of Hf or Zr could be checked. Other temperatures are nearly unchecked, and the cold values can be much lower still, as Si₃N₄'s was at 100 K.", "at_300_k_w_per_m_k": 0.716, "along_x_y_and_z_at_300_k_w_per_m_k": [0.704, 0.736, 0.708], "by_temperature_w_per_m_k": {"100 K": 0.419, "150 K": 0.541, "200 K": 0.622, "250 K": 0.678, "300 K": 0.716, "400 K": 0.763, "500 K": 0.789, "600 K": 0.805}}, "dielectric_response": {"method": "Perturbation theory in r²SCAN+rVV10 by our DFT code, on a shifted 2×2×2 mesh, with the ions' part from the harmonic modes at Γ. One soft mode can dominate that part in a cell.", "known_error": "These weren't themselves checked against measurements. In 356 oxide cells both constants were a median 2% above those of a method in VASP, whose static constant erred by about 25% against measured oxides. That one was 1.6 to 1.8 times too high for five of nine films with much La or Zr, and only 0.4 to 0.6 of the four highest measured constants, those of Nb₂O₅, SrTa₂O₆, LaLuO₃ and a bismuth borate.", "electronic_dielectric_constant": 4.11, "static_dielectric_constant": 14.6, "mean_born_charges_e": {"Ge": 3.47, "In": 3.34, "O": -2.03, "Sn": 3.94}}, "run_times": ["r²SCAN+rVV10 relaxation, perturbation theory with a field and Allen–Feldman sums in our DFT code (100 atoms): 698 s on 16 vCPUs (AMD EPYC)."]}